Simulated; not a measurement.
{"material": "amorphous As₃₈Si₂₉Se₃₃", "nominal_atomic_percent": {"As": 38.0, "Se": 33.0, "Si": 29.0}, "how_its_cells_were_made": "A learned potential (a NEP) cooled 6 melts of about 100 atoms (starting temperature 1200 K) at 0.7 K/ps, under 0.3 GPa, and another, PET-MAD, annealed them. VASP, in r²SCAN+rVV10 without spin, then relaxed each glass's atoms and volume at 0 K. The melts were cooled under a load, which was chosen to bring six trial glasses near their measured densities. So fast a quench leaves more disorder than a real glass has, and the composition may really crystallise or unmix.", "cell": "Number 5 of 6. One cell's values scatter about the glass's.", "atoms_in_the_cell": {"As": 38, "Se": 33, "Si": 29}, "structure": {"method": "A learned potential's quench, last relaxed in r²SCAN+rVV10 by our DFT code.", "cubic_cell_side_angstrom": 14.084, "positions_angstrom": {"As": [[2.56, 3.55, 5.56], [8.4, 9.63, 7.33], [10.19, 4.67, 7.99], [1.32, 0.73, 6.84], [3.83, 12.8, 0.32], [5.93, 2.12, 1.45], [7.3, 11.34, 10.94], [4.78, 11.02, 1.67], [7.12, 1.48, 3.58], [8.71, 3.4, 11.29], [8.08, 2.21, 0.15], [8.34, 4.55, 13.45], [5.05, 10.7, 5.42], [10.64, 4.75, 10.4], [6.18, 4.56, 5.05], [13.31, 13.47, 7.05], [3.76, 4.75, 1.99], [3.87, 0.27, 3.9], [6.24, 6.17, 6.89], [6.89, 4.08, 9.81], [13.81, 8.6, 13.86], [1.84, 13.79, 12.24], [1.99, 6.48, 2.36], [0.31, 0.31, 10.37], [2.62, 13.19, 5.63], [10.59, 10.7, 12.95], [3.1, 7.26, 4.48], [0.11, 2.82, 10.23], [5.28, 8.84, 13.31], [8.09, 5.83, 8.54], [4.86, 9.15, 9.48], [1.71, 10.43, 6.35], [8.35, 7.81, 10.95], [9.2, 4.87, 2.54], [5.99, 5.18, 13.3], [5.0, 10.57, 11.57], [0.48, 4.52, 2.47], [5.56, 6.34, 1.42]], "Se": [[10.79, 1.05, 9.31], [7.79, 7.98, 3.83], [7.42, 9.21, 0.22], [6.61, 13.18, 7.37], [2.72, 4.98, 7.48], [13.03, 12.81, 4.76], [9.71, 1.26, 5.93], [5.92, 0.47, 12.07], [3.3, 2.88, 13.14], [11.02, 1.79, 2.66], [10.41, 11.41, 10.25], [11.7, 2.29, 12.84], [4.65, 6.91, 10.27], [10.75, 6.76, 13.4], [13.58, 11.9, 1.16], [7.24, 2.23, 8.35], [13.07, 2.55, 5.62], [1.46, 8.43, 7.8], [12.09, 10.09, 7.25], [3.75, 1.81, 9.52], [13.68, 6.12, 5.89], [13.26, 9.02, 3.66], [12.49, 5.7, 2.23], [1.0, 1.18, 1.68], [3.33, 12.22, 8.99], [10.47, 9.93, 1.41], [7.63, 12.84, 0.84], [0.14, 11.03, 9.91], [10.14, 4.86, 4.78], [8.74, 11.92, 4.4], [0.29, 5.27, 12.93], [12.11, 8.05, 10.37], [2.71, 9.85, 1.92]], "Si": [[10.98, 2.73, 4.73], [0.25, 10.9, 4.44], [7.23, 11.38, 6.07], [0.33, 4.26, 4.83], [3.73, 1.14, 11.72], [7.1, 5.78, 3.21], [1.73, 6.74, 6.36], [14.0, 11.3, 7.66], [12.86, 6.45, 0.12], [1.33, 11.58, 2.5], [11.81, 2.68, 10.55], [3.94, 5.07, 4.34], [7.46, 7.92, 6.03], [5.14, 12.33, 3.65], [6.23, 7.18, 11.93], [9.49, 2.37, 7.94], [8.87, 2.51, 2.34], [12.7, 9.8, 1.54], [5.79, 0.06, 0.27], [13.86, 3.04, 12.58], [12.09, 10.16, 9.53], [8.48, 9.77, 12.35], [7.24, 9.4, 9.52], [2.5, 13.58, 2.13], [1.4, 1.65, 13.56], [11.79, 8.64, 12.57], [4.45, 12.46, 6.98], [2.22, 0.2, 8.93], [7.28, 13.2, 3.12]]}}, "density": {"method": "The volume that VASP's r²SCAN+rVV10 gave after the learned potential's quench.", "known_error": "It was about 4% under the measured density in 32 chalcogenide glasses and films.", "g_per_cm3": 3.73}, "thermal_conductivity": {"method": "Calculated by the harmonic theory of Allen and Feldman, in r²SCAN+rVV10 without spin, by our plane-wave PAW DFT code. That relaxed the cell's atoms again at its volume, to 0.003 eV/Å, and found its force constants by perturbation theory, at 300 eV and Γ. They were interpolated to 4×4×4 wavevectors, with the long-ranged forces of the Born charges. A mode's diffusivity sums its couplings to the others by the heat flux, and we gave that sum's delta function a Gaussian's standard deviation of 0.55 meV, which is four spacings of the lower half of the modes. The modes have Bose–Einstein statistics, and the structure is frozen at every temperature. Anharmonicity, the long free paths of sound waves, any electrons' heat and a film's interfaces are left out.", "known_error": "It usually reads low, and it failed its check on changes. For about 35 chalcogenide glasses and films at room temperature, it gave a median of about 0.75 of the measured value, and 0.6 to 1.15 for eight in ten. Most bulk selenides read about 0.7, as did Ge₂Sb₂Te₅, the best-measured film, while one laboratory's films and two Te-rich glasses mostly read high. It followed the changes among bulk Ge–Ga–Se glasses, but among like tellurides it did worse than assuming none. Other temperatures are unchecked, and many such glasses soften or crystallise below 600 K.", "at_300_k_w_per_m_k": 0.16, "along_x_y_and_z_at_300_k_w_per_m_k": [0.142, 0.135, 0.205], "by_temperature_w_per_m_k": {"100 K": 0.134, "150 K": 0.147, "200 K": 0.154, "250 K": 0.158, "300 K": 0.16, "400 K": 0.163, "500 K": 0.165, "600 K": 0.165}}, "dielectric_response": {"method": "Perturbation theory in r²SCAN+rVV10 by our DFT code, on one shifted k-point, with the ions' part from the harmonic modes at Γ. One soft mode can dominate that part in a cell.", "known_error": "These weren't checked against measurements, and defect levels in a quenched cell's gap can inflate them. In 99 chalcogenide cells the electronic constant was a median 6% above that of a method in VASP, and the static one 9%.", "electronic_dielectric_constant": 7.18, "static_dielectric_constant": 9.14, "mean_born_charges_e": {"As": -0.16, "Se": -1.36, "Si": 1.76}}, "run_times": ["r²SCAN+rVV10 relaxation, perturbation theory with a field and Allen–Feldman sums in our DFT code (100 atoms): 735 s on 16 vCPUs (AMD EPYC)."]}